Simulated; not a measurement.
{"formula": "Ba4Cu2Sc2O9", "space_group": "Fmmm", "property": "electric field gradients and quadrupole couplings", "method": {"name": "r²SCAN+U (U = 3 eV on Cu)", "program": "dft", "known_error": "In our tests on 74 crystals, none a known magnet or with a U, 83 quadrupole couplings lay typically 10% from the measured ones, but small ones can be far off, and in four salts with nearly degenerate d orbitals Fe's Mössbauer splittings were mostly 1.6 to 3 times too large."}, "notes": ["The gradients are for atoms at rest. Vzz is the tensor's principal value of largest size. A coupling is the size of eQVzz/h, for the isotope's tabulated quadrupole moment Q (Stone, IAEA, INDC(NDS)-0833, 2021). A site's number counts its element's sites in the structure's order.", "The gradients are those of the magnetic state, whose order, uneven filling of the orbitals or slight distortion can give a site a gradient or an asymmetry that the structure's symmetry forbids. Where it makes a site's atoms differ, the largest is given. An NQR line leaves out the hyperfine field of that order, which would split it.", "The remaining notes are on the crystal's structure and ground state.", "In our tests on ten oxides and oxychlorides of divalent Cu, the gap in r²SCAN with a U missed measured ones by 0.4 eV on average, and was from 1.0 too narrow to 0.4 too wide.", "r²SCAN+U can choose the wrong magnetic order, or give one to a crystal that really has none."], "caution": "Some of these results are doubtful; see the notes after them.", "structure": {"cell": {"a": 8.241, "b": 8.356, "c": 15.863}, "sites": [["Ba", "16n", 0.2465, 0, 0.1326], ["Cu", "8h", 0, 0.2268, 0], ["Sc", "8c", 0, 0.25, 0.25], ["O", "4a", 0, 0, 0], ["O", "8f", 0.25, 0.25, 0.25], ["O", "8i", 0, 0, 0.2426], ["O", "16m", 0, 0.2269, 0.3881]], "relaxed_in": "r²SCAN+U (U = 3 eV on Cu)", "starting_structure": "a calculated one from the Materials Project"}, "values": {"sites": {"Ba": {"Vzz_1e21_V_per_m2": 10.1, "asymmetry": 0.91, "isotope": "137Ba", "quadrupole_coupling_size_MHz": 57.5, "highest_NQR_line_MHz": 32.5}, "Cu": {"Vzz_1e21_V_per_m2": 7.44, "asymmetry": 0.56, "Vzz_axis": "along b (towards a neighbouring O)", "isotope": "63Cu", "quadrupole_coupling_size_MHz": 39.6, "highest_NQR_line_MHz": 20.8}, "Sc": {"Vzz_1e21_V_per_m2": 5.72, "asymmetry": 0.36, "isotope": "45Sc", "quadrupole_coupling_size_MHz": 30.4, "highest_NQR_line_MHz": 6.44}, "O1": {"Vzz_1e21_V_per_m2": 17.1, "asymmetry": 0.4, "isotope": "17O", "quadrupole_coupling_size_MHz": 10.6, "highest_NQR_line_MHz": 3.08}, "O2": {"Vzz_1e21_V_per_m2": -1.84, "asymmetry": 0.15, "isotope": "17O", "quadrupole_coupling_size_MHz": 1.14, "highest_NQR_line_MHz": 0.34}, "O3": {"Vzz_1e21_V_per_m2": 0.86, "asymmetry": 0.86, "isotope": "17O", "quadrupole_coupling_size_MHz": 0.53, "highest_NQR_line_MHz": 0.144}, "O4": {"Vzz_1e21_V_per_m2": 5.75, "asymmetry": 0.26, "isotope": "17O", "quadrupole_coupling_size_MHz": 3.56, "highest_NQR_line_MHz": 1.05}}}, "ground_state": {"method": "r²SCAN+U", "program": "dft", "energy_above_hull_meV_per_atom": 6, "magnetic_order": "antiferromagnetic"}, "notes_on_the_results": {"notes": ["By Löwdin's projections, Cu's d orbitals hold 9.36 electrons, and dxy + dx²−y² − (dxz + dyz)/2 − dz² is +0.13, with z along the axis of Vzz. These counts move charge from anions to cations, so they compare only between sites with like neighbours, and to about 0.03 electron. A positive imbalance makes Vzz more positive, but uneven p orbitals, which aren't counted, often outweigh it.", "Where the asymmetry is near 1, Vzz's sign and axis say little.", "The remaining notes are on the crystal's structure and ground state.", "The electrons with a U may settle in several states, and this is the lowest that a search found in this cell."]}, "run_times": {"this_property": ["r²SCAN+U single point with electric field gradients (34 atoms, 100 k-points, spin-polarised): 2.5 min on 16 vCPUs (AMD EPYC).", "r²SCAN+U single point (34 atoms, 100 k-points, spin-polarised): 3.1 min on 16 vCPUs (AMD EPYC).", "Together these used 91 vCPU-minutes."]}}